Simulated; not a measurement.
{"formula": "Sn", "space_group": "Fd-3m", "property": "the optical frequencies, with the atoms that move in each", "method": {"name": "lattice dynamics at Γ, starting from the crystal as relaxed in optB86b-vdW", "program": "VASP 6.6.1", "run_in": "optB86b-vdW", "as_run": ["VASP calculated the vibrations at Γ from displacements in optB86b-vdW, for the relaxed crystal."], "in_general": "The harmonic frequencies at the zone centre of the primitive cell are calculated in the ground state's own method and magnetic order, for a metal or an insulator. They leave out the longitudinal shift, anharmonicity and the rest of the zone, so they can't show that a crystal is stable. Against 15 or more crystals' measurements, r²SCAN's and HSE06's highest frequency was typically 2 or 3% off, more if soft. Our DFT code gives the force constants, or VASP the forces on displaced atoms, from which our own scripts take them. The scripts impose the crystal's symmetry and the acoustic sum rule, and find the modes."}, "notes": ["VASP calculated the vibrations at Γ from displacements in optB86b-vdW, for the relaxed crystal."], "values": {"lowest_optical_vibration_at_Γ_in_cm⁻¹": 177, "highest_vibration_at_Γ_without_the_longitudinal_shift_in_cm⁻¹": 177}, "structure": {"origin_choice": 2, "cell": {"a": 6.588}, "sites": [["Sn", "8a", 0.125, 0.125, 0.125]], "relaxed_in": "optB86b-vdW", "starting_structure": "a measured one from the Crystallography Open Database"}, "notes_on_the_results": {"notes": ["Optical vibrations at Γ in cm⁻¹: 177 (×3).", "The root mean square of all the frequencies at Γ, with the three acoustic ones as zero, is 125 cm⁻¹."]}, "run_times": {"this_calculation": ["VASP, optB86b-vdW forces in one displaced cell for Γ phonons (2 atoms, 14×14×14 k-mesh): 2.3 min on 16 vCPUs (AMD EPYC)."]}}